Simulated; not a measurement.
{"formula": "Ti2RuPt", "space_group": "Cmcm", "property": "Mössbauer parameters", "of": {"nucleus": "99Ru"}, "method": {"name": "r²SCAN", "program": "dft", "known_error": "In our tests its isomer shifts missed 11 measured ones by 0.06 mm/s on average, of a range of 1.9."}, "notes": ["The parameters are for atoms at rest. Velocities are for the γ ray of 89.4 keV. The coupling is eQVzz, for the excited level's tabulated quadrupole moment Q of +231 mb (Stone, IAEA, INDC(NDS)-0833, 2021).", "The isomer shift is against Ru metal, from the density at the nucleus by a straight line that is fitted to the measured shifts of 11 sites. Four of those are complex ions, which we calculated in salts of our own choice. We haven't compared this nucleus's calculated couplings with measured ones.", "Spin–orbit coupling is left out, which can move the gradients at and beside Pt. In our tests it moved some heavy elements' by next to nothing, and Bi's in Bi₂Se₃ by over half."], "values": {"sites": {"Ru": {"isomer_shift_mm_per_s": -0.06, "quadrupole_coupling_mm_per_s": 0.1, "Vzz_1e21_V_per_m2": 1.3, "asymmetry": 0.41, "Vzz_axis": "along c"}}}, "structure": {"cell": {"a": 5.924, "b": 9.222, "c": 4.419}, "sites": [["Ti", "8g", 0.241, 0.1115, 0.25], ["Ru", "4c", 0, 0.3792, 0.25], ["Pt", "4c", 0, 0.8394, 0.25]], "relaxed_in": "r²SCAN", "starting_structure": "a calculated one from the Alexandria database"}, "ground_state": {"method": "r²SCAN", "program": "dft", "energy_above_hull_meV_per_atom": 65, "magnetic_order": "none"}, "notes_on_the_results": {"notes": ["By Löwdin's projections, Ru's d orbitals hold 7.44 electrons, and dxy + dx²−y² − (dxz + dyz)/2 − dz² is +0.01, with z along the axis of Vzz. These counts move charge from anions to cations, so they compare only between sites with like neighbours, and to about 0.03 electron. A positive imbalance makes Vzz more positive, but uneven p orbitals, which aren't counted, often outweigh it."]}, "run_times": {"this_property": ["r²SCAN single point with electric field gradients, 2 runs (8 atoms): 10 s (1,536 k-points) and 13 s (3,240 k-points) on 16 vCPUs (AMD EPYC).", "r²SCAN single point (8 atoms, 756 k-points): 20 s on 4 vCPUs (AMD EPYC).", "Together these used 7.5 vCPU-minutes."]}}